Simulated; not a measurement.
{"formula": "Ba2Pd6AuB", "space_group": "R-3m", "property": "relaxed structure and formation energy", "method": {"name": "r²SCAN", "program": "dft", "known_error": "On alloys and other crystals with few anions or none in our tests, it missed measured formation enthalpies by 0.05 eV per atom and volumes by 1.5% on average. Its competing phases and elements may have used any of our builds. Put on one zero, their energies agreed within 0.13 meV per atom in nine of ten, but about one magnetic run in fifty ended in another state."}, "notes": ["A learned potential took the relaxation's first steps, and DFT finished it. No distortion of lower symmetry was looked for, except any that an order of spins or orbitals brings, so the crystal may be unstable against one.", "The values with spin–orbit coupling rest on a further run, with no atom moved. All the others leave it out.", "The hull is built from a list of measured and predicted phases of these elements, in the same method. Most of those were relaxed by a learned potential and then loosely by DFT, which in a few left the potential's cell as it was.", "In our tests the cohesive energies of 22 transition metals missed by 0.4 eV per atom on average, and a compound carries its elements' errors in proportion.", "The states at the Fermi level are averaged over about 0.1 eV.", "Our list of phases has no other structure of this formula, so none was compared."], "values": {"formation_energy_eV_per_atom": -0.553, "energy_above_hull_meV_per_atom": 12, "cohesive_energy_eV_per_atom": 4.38, "band_gap_eV": 0.0, "states_at_fermi_level_per_eV_per_atom": 0.2, "unenhanced_sommerfeld_coefficient_mJ_per_K2_per_mol_of_atoms": 0.48, "density_g_per_cm3": 9.28, "volume_Å3_per_atom": 20.05, "magnetic_order": "none", "formation_energy_with_spin_orbit_eV_per_atom": -0.551, "band_gap_with_spin_orbit_eV": 0.0, "states_at_fermi_level_with_spin_orbit_per_eV_per_atom": 0.21, "dimensions_of_bonding": 3, "is_polar": false, "nearest_neighbours_Å": {"Pd–B": 2.09, "Pd–Au": 2.76, "Ba–Pd": 3.18}, "neighbours": {"Ba": "12 Pd (6 at 3.18, 3 at 3.73 and 3 at 3.74 Å), 3 Au at 3.56 Å and 3 Ba at 3.99 Å", "Pd": "1 B at 2.09 Å, 1 Au at 2.76 Å, 6 Pd (2 at 2.80, 2 at 2.81 and 2 at 3.10 Å) and 4 Ba (2 at 3.18, 1 at 3.73 and 1 at 3.74 Å)", "Au": "6 Pd at 2.76 Å and 6 Ba at 3.56 Å [icosahedron]", "B": "6 Pd at 2.09 Å [BPd₆ octahedron, angles 84 to 96°]"}, "lowest_mixture_of_other_formulas": [{"formula": "BaPd4B", "space_group": "Pnma", "share_of_atoms": 0.6, "formation_energy_eV_per_atom": -0.524, "structure_is_from": "the Materials Project"}, {"formula": "BaPd2Au", "space_group": "R-3m", "share_of_atoms": 0.4, "formation_energy_eV_per_atom": -0.626, "structure_is_by_analogy": true}], "energy_above_that_mixture_meV_per_atom": 12}, "structure": {"cell": {"a": 5.899, "c": 19.96}, "sites": [["Ba", "6c", 0, 0, 0.281], ["Pd", "18h", 0.1581, 0.8419, 0.1123], ["Au", "3a", 0, 0, 0], ["B", "3b", 0, 0, 0.5]], "relaxed_in": "r²SCAN", "before_relaxation": {"source": "a calculated one from the Alexandria database", "space_group": "R-3m", "cell": {"a": 5.977, "c": 20.098}, "sites": [["Ba", "6c", 0, 0, 0.2808], ["Pd", "18h", 0.1582, 0.8418, 0.1125], ["Au", "3a", 0, 0, 0], ["B", "3b", 0, 0, 0.5]]}}, "notes_on_the_results": {"notes": ["The formation energy is relative to bcc Ba, fcc Pd (ferromagnetic in r²SCAN, unlike the real metal; the moments lower that metal by about 10 meV per Pd atom), fcc Au and α-rhombohedral B.", "No lower state came from starting with parallel spins.", "Its electrons could fill whole bands, but these overlap the next by at least 0.91 eV."]}, "run_times": {"relaxation_and_ground_state": ["The learned potential PET-MAD, first guess at the structure, which DFT may not use (10 atoms): 9 s on 4 vCPUs (AMD EPYC).", "r²SCAN single point, 5 runs (10 atoms): from 9 s (196 k-points, light settings) to 20 s (675 k-points) on 4 vCPUs (AMD EPYC), summing to 82 s.", "r²SCAN relaxation (10 atoms, 200 k-points, 5 steps): 10 s on 16 vCPUs (AMD EPYC).", "r²SCAN single point with band energies (10 atoms, 245 k-points, bands at 162 k-points): 17 s on 16 vCPUs (AMD EPYC).", "r²SCAN single point with density of states (10 atoms, 108 k-points, 864-point k-mesh for the density of states): 25 s on 4 vCPUs (AMD EPYC).", "r²SCAN+SOC single point with density of states (10 atoms, 108 k-points, 864-point k-mesh for the density of states): 24 s on 16 vCPUs (AMD EPYC).", "Together these used 21 vCPU-minutes."]}}